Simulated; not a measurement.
{"molecule": "Ir(CO)2(NO)", "what": "How dicarbonyl(nitrosyl)iridium ionises, takes up an electron and breaks into ions, in the gas", "formula": "C2IrNO3", "ligands": {"CO": "carbonyl", "NO": "nitrosyl"}, "about": "Each species is calculated as one molecule in vacuum, in its lowest form found. Molecules are chosen to fill series, and some have never been made.", "series": ["The ions of M(CO)2(NO), in the gas", "The ions of Ir(CO)ₙ(NO), in the gas", "Ions by the loss of CO from M(CO)2(NO), in the gas", "Ions by the loss of CO from Ir(CO)ₙ(NO), in the gas", "Ions by the loss of NO from M(CO)2(NO), in the gas", "Ions by the loss of NO from Ir(CO)ₙ(NO), in the gas"], "method": {"program": "PySCF 2.15.1, with density fitting. Our own code converges most of its orbitals, by direct minimisation, moves the atoms, and does some of its sums in a faster order.", "structures": "Relaxed in ωB97X-D3(BJ) and def2-TZVP (def2-SVP on C and H past 12 atoms), with core potentials beyond Kr, and with diffuse s and p functions for an anion. Differences of its forces gave the harmonic vibrations. Hirshfeld's charges and spins rest on spherical, spin-restricted Hartree–Fock atoms in their ground configurations, with fractional fillings.", "search": "A neutral's shapes, conformers and spins were searched with the learned potential OrbMol-v2, and then with DFT. Each ion was relaxed in its likely spins, first in def2-SVP, from the neutral's structure, from forms that the potential proposed and, with up to 8 atoms, from stretched and bent ones. It's the lowest form that any start reached, even if its bonds changed. Other isomers weren't searched for, and may lie lower.", "energies": "Differences of single points on those structures, with all electrons and scalar relativity (X2C), in x2c-TZVPPall with diffuse s, p and d functions (on H, x2c-TZVPall with a diffuse s). Each electronic state is the lowest found in ωB97X-D3(BJ), and the other methods start from it. Open shells are unrestricted, and so is a singlet where that was found to lower it. The main method is ωB97M-V, whose VV10 term is added after convergence, and B2GP-PLYP is a double hybrid. Each species has the spin that is lowest in ωB97M-V, unless all three other functionals put another lower. PBE0, and r²SCAN more so, tend to spread a hole or an extra electron too widely, which makes such ions too stable. An anion counts only if it holds its electron, in ωB97M-V and at its own structure, since the energy of one that doesn't depends on the basis.", "CCSD(T)": "On BHandHLYP's determinant of the same state, in x2c-QZVPPall with diffuse s to f functions (on H, x2c-TZVPPall with diffuse s and p). The empty orbitals are cut to the natural ones with fillings over about 10⁻⁴, and MP2 adds the rest. The valence is correlated, with the outer core of groups 1 to 12 and the filled d shell of groups 13 and 14. It isn't extrapolated to a complete basis.", "shared_terms": "Every method's value includes the same spin–orbit shift, from two-component X2C with Boettger's screening, in a split-valence basis, with 30% exact and 70% non-collinear Slater exchange, whose spin part is scaled where a transition metal's spin would otherwise change. In tests that scaling itself lowered a state by up to 0.14 eV (2% of an ionisation energy), and which states had it isn't recorded. The shift can also miss much of a degenerate level's lowering, which matters most in small radicals of heavy metals. Adiabatic values and thresholds are for 0 K, with the same unscaled zero-point energies. Vertical ones have none. An affinity is positive where the anion lies below the neutral.", "neutrals_whose_search_was_refined_in_PBE0-D3(BJ)_in_dft": ["Ir(CO)2(NO)", "CO", "Ir(CO)2", "NO"]}, "checks_against_measurements": ["On 24 measured vertical ionisation energies of transition metals' compounds (d⁰ and d¹⁰ halides and oxides, metallocenes and two carbonyls), ωB97M-V is off by a mean of 0.22 eV (2.3%), which passes the limit of 5% that was set beforehand, as do its trends. It had no case like this one, so this counts as unchecked.", "On 23 measured adiabatic ionisation energies of transition metals' compounds (small oxides, carbonyls, Cp compounds and three monofluorides), ωB97M-V is off by a mean of 0.22 eV (2.9%), which passes the limit of 5% that was set beforehand, as do its trends. It had no case like this one, so this counts as unchecked.", "On 36 measured adiabatic electron affinities of transition metals' compounds (mostly oxides and carbonyls, with only two halides), ωB97M-V is off by a mean of 0.20 eV (9.8%), which passes the limit of 12% that was set beforehand, as do its trends. It had no case like this one, so this counts as unchecked.", "On 14 measured vertical detachment energies (two thirds of them of metal halides' closed-shell anions), ωB97M-V is off by a mean of 0.13 eV (2.7%), but that is too few to judge. It gave no value for 1 more. Its mean signed error is -2.0%, and its largest is 0.22 eV. Its differences between related molecules are 17% off, and 5 of the 5 that are clearly not zero have the right sign. The other methods' mean errors are PBE0-D3(BJ) 11.1% on 14, r²SCAN-D4 15.0% on 14, B2GP-PLYP-D3(BJ) 5.4% on 14, CCSD(T) 1.2% on 14.", "On 16 measured thresholds of dissociative ionisation (of halomethanes, three hydrides and three carbonyls), ωB97M-V is off by a mean of 0.25 eV (2.1%), which passes the limit of 3% that was set beforehand, as do its trends. It had no case like this one, so this counts as unchecked.", "Vertical affinities and the other thresholds have no check of their own."], "check_of_the_search": "120 of these molecules, of up to 25 atoms, were drawn at random and calculated again from other starts, with twice the search. Of 63 main-group ones, 59 kept their ionisation energies and adiabatic affinity within 0.05 eV (about 0.5% of an ionisation energy), and in 1 a value changed by over 0.2 eV or only one search found the ion. Of 57 with a transition metal, 54 kept their ionisation energies and adiabatic affinity within 0.05 eV (about 0.5% of an ionisation energy), and in none a value changed by over 0.2 eV or only one search found the ion.", "check_in_a_second_code": "Psi4 1.11 repeated ωB97M-V's single points for 56 small molecules drawn at random, from its own first guess and with no search for the electronic state. Of 99 adiabatic ionisation energies and affinities, 88 agree within 0.02 eV (about 0.2% of an ionisation energy, or 1% of an affinity), and 9 differ by over 0.1 eV. In 8 of those Psi4's total energies are the higher, as they would be if it stopped in a higher state. The median difference is 0.3 meV. ", "doubts": ["Some of these results are doubtful; see the notes after them."], "ionisation": {"vertical_ionisation_energy": {"eV": {"ωB97M-V": 8.86, "PBE0-D3(BJ)": 9.03, "r²SCAN-D4": 9.13, "B2GP-PLYP-D3(BJ)": 9.38, "CCSD(T)": 9.1}, "agreement": "They agree on its sign, and span 0.52 eV (6% of ωB97M-V's).", "of_which_eV": {"spin–orbit": -0.12}}, "adiabatic_ionisation_energy": {"eV": {"ωB97M-V": 8.38, "PBE0-D3(BJ)": 8.57, "r²SCAN-D4": 8.73, "B2GP-PLYP-D3(BJ)": 8.89, "CCSD(T)": 8.69}, "agreement": "They agree on its sign, and span 0.51 eV (6% of ωB97M-V's).", "of_which_eV": {"zero-point": 0.0, "spin–orbit": 0.02}}, "the_ion's_relaxation_from_the_neutral's_structure_in_ωB97M-V_eV": -0.63, "the_orbital_that_is_emptied_in_ωB97M-V": {"percent_on": {"Ir 5d": 78, "Ir 6s": 20}, "rms_radius_Å": 1.2, "without_that_electron_it_is_a": "doublet"}}, "attachment": {"vertical_electron_affinity": {"eV": {"ωB97M-V": 1.92, "PBE0-D3(BJ)": 2.03, "r²SCAN-D4": 2.04, "B2GP-PLYP-D3(BJ)": 1.77, "CCSD(T)": 1.82}, "agreement": "They agree on its sign, and span 0.27 eV (14% of ωB97M-V's).", "of_which_eV": {"spin–orbit": 0.0}}, "adiabatic_electron_affinity": {"eV": {"ωB97M-V": 2.13, "PBE0-D3(BJ)": 2.26, "r²SCAN-D4": 2.33, "B2GP-PLYP-D3(BJ)": 1.96, "CCSD(T)": 2.1}, "agreement": "They agree on its sign, and span 0.37 eV (17% of ωB97M-V's).", "of_which_eV": {"zero-point": 0.02, "spin–orbit": 0.0}}, "anion's_vertical_detachment_energy": {"eV": {"ωB97M-V": 2.35, "PBE0-D3(BJ)": 2.46, "r²SCAN-D4": 2.44, "B2GP-PLYP-D3(BJ)": 2.18, "CCSD(T)": 2.23}, "agreement": "They agree on its sign, and span 0.28 eV (12% of ωB97M-V's).", "of_which_eV": {"spin–orbit": 0.01}}, "the_ion's_relaxation_from_the_neutral's_structure_in_ωB97M-V_eV": -0.2, "the_extra_electron's_orbital_in_the_relaxed_anion_in_ωB97M-V": {"percent_on": {"N 2p": 38, "O 2p": 35, "C 2p": 19, "beyond the free atoms' filled and partly filled shells": 6}, "rms_radius_Å": 2.2, "without_that_electron_it_is_a": "singlet"}}, "breaking": {"a_threshold_is": "The least energy that an electron has to bring, for two parts at rest in their lowest forms. An ion can appear later than that, since no barrier or rate of breaking is calculated, and attachment happens only at the molecule's resonances, which aren't calculated either. A negative threshold means that the step gives out energy. To break a bond into neutrals or an ion pair, an electron usually has to excite the molecule first, which can take several eV more than the energy given. Only the breaks that are listed were calculated, and another, such as one within a ligand or the loss of H2 or HX, may need less.", "breaks": [{"parts": [{"species": "Ir(CO)(NO)", "name": "carbonyl(nitrosyl)iridium", "spins": {"Ir(CO)(NO)": "singlet", "Ir(CO)(NO)⁺": "doublet", "Ir(CO)(NO)⁻": "doublet"}, "in_ωB97M-V_eV": {"adiabatic ionisation energy": 8.38, "adiabatic electron affinity": 1.53}}, {"species": "CO", "name": "carbon monoxide", "spins": {"CO": "singlet", "CO⁺": "doublet"}, "in_ωB97M-V_eV": {"adiabatic ionisation energy": 14.21}, "notes": ["No form of CO⁻ was found that holds its electron and lies less than 1 eV above CO, in ωB97X-D3(BJ) and without zero-point energy."]}], "thresholds": [{"bond dissociation energy at 0 K": "Ir(CO)2(NO) → Ir(CO)(NO) + CO", "eV": {"ωB97M-V": 1.62, "PBE0-D3(BJ)": 1.77, "r²SCAN-D4": 1.82, "B2GP-PLYP-D3(BJ)": 1.37, "CCSD(T)": 1.42}, "agreement": "They agree on its sign, and span 0.45 eV (28% of ωB97M-V's).", "of_which_eV": {"zero-point": -0.07, "spin–orbit": 0.0}}, {"dissociative ionisation": "e⁻ + Ir(CO)2(NO) → Ir(CO)(NO)⁺ + CO + 2 e⁻", "eV": {"ωB97M-V": 10.0, "PBE0-D3(BJ)": 10.42, "r²SCAN-D4": 10.62, "B2GP-PLYP-D3(BJ)": 10.88, "CCSD(T)": 10.24}, "agreement": "They agree on its sign, and span 0.88 eV (9% of ωB97M-V's).", "of_which_eV": {"zero-point": -0.08, "spin–orbit": -0.19}, "dissociation_energy_of_Ir(CO)2(NO)⁺_into_these_in_ωB97M-V_eV": 1.63}, {"dissociative ionisation": "e⁻ + Ir(CO)2(NO) → Ir(CO)(NO) + CO⁺ + 2 e⁻", "eV": {"ωB97M-V": 15.84, "PBE0-D3(BJ)": 15.75, "r²SCAN-D4": 15.66, "B2GP-PLYP-D3(BJ)": 15.39, "CCSD(T)": 15.42}, "agreement": "They agree on its sign, and span 0.45 eV (3% of ωB97M-V's).", "of_which_eV": {"zero-point": -0.07, "spin–orbit": 0.0}, "dissociation_energy_of_Ir(CO)2(NO)⁺_into_these_in_ωB97M-V_eV": 7.46}, {"dissociative attachment": "e⁻ + Ir(CO)2(NO) → Ir(CO)(NO)⁻ + CO", "eV": {"ωB97M-V": 0.09, "PBE0-D3(BJ)": 0.19, "r²SCAN-D4": 0.19, "B2GP-PLYP-D3(BJ)": 0.61, "CCSD(T)": 0.04}, "agreement": "They leave its sign open, as one is within 0.05 eV of zero, and span 0.57 eV (633% of ωB97M-V's).", "of_which_eV": {"zero-point": -0.12, "spin–orbit": -0.1}, "dissociation_energy_of_Ir(CO)2(NO)⁻_into_these_in_ωB97M-V_eV": 2.22}, {"ion pair": "e⁻ + Ir(CO)2(NO) → Ir(CO)(NO)⁻ + CO⁺ + e⁻", "eV": {"ωB97M-V": 14.3, "PBE0-D3(BJ)": 14.17, "r²SCAN-D4": 14.02, "B2GP-PLYP-D3(BJ)": 14.64, "CCSD(T)": 14.04}, "agreement": "They agree on its sign, and span 0.62 eV (4% of ωB97M-V's).", "of_which_eV": {"zero-point": -0.12, "spin–orbit": -0.1}}]}, {"parts": [{"species": "Ir(CO)2", "name": "dicarbonyliridium", "spins": {"Ir(CO)2": "doublet", "Ir(CO)2⁺": "singlet", "Ir(CO)2⁻": "singlet"}, "in_ωB97M-V_eV": {"adiabatic ionisation energy": 8.48, "adiabatic electron affinity": 1.62}}, {"species": "NO", "name": "nitric oxide", "spins": {"NO": "doublet", "NO⁺": "singlet", "NO⁻": "triplet"}, "in_ωB97M-V_eV": {"adiabatic ionisation energy": 9.35, "adiabatic electron affinity": 0.11}}], "thresholds": [{"bond dissociation energy at 0 K": "Ir(CO)2(NO) → Ir(CO)2 + NO", "eV": {"ωB97M-V": 1.69, "PBE0-D3(BJ)": 2.18, "r²SCAN-D4": 2.59, "B2GP-PLYP-D3(BJ)": 2.28, "CCSD(T)": 2.1}, "agreement": "They agree on its sign, and span 0.90 eV (53% of ωB97M-V's).", "of_which_eV": {"zero-point": -0.09, "spin–orbit": -0.24}}, {"dissociative ionisation": "e⁻ + Ir(CO)2(NO) → Ir(CO)2⁺ + NO + 2 e⁻", "eV": {"ωB97M-V": 10.17, "PBE0-D3(BJ)": 10.63, "r²SCAN-D4": 11.1, "B2GP-PLYP-D3(BJ)": 10.81, "CCSD(T)": 10.55}, "agreement": "They agree on its sign, and span 0.93 eV (9% of ωB97M-V's).", "of_which_eV": {"zero-point": -0.05, "spin–orbit": 0.04}, "dissociation_energy_of_Ir(CO)2(NO)⁺_into_these_in_ωB97M-V_eV": 1.8}, {"dissociative ionisation": "e⁻ + Ir(CO)2(NO) → Ir(CO)2 + NO⁺ + 2 e⁻", "eV": {"ωB97M-V": 11.04, "PBE0-D3(BJ)": 11.75, "r²SCAN-D4": 12.18, "B2GP-PLYP-D3(BJ)": 11.62, "CCSD(T)": 11.31}, "agreement": "They agree on its sign, and span 1.14 eV (10% of ωB97M-V's).", "of_which_eV": {"zero-point": -0.06, "spin–orbit": -0.23}, "dissociation_energy_of_Ir(CO)2(NO)⁺_into_these_in_ωB97M-V_eV": 2.66}, {"dissociative attachment": "e⁻ + Ir(CO)2(NO) → Ir(CO)2⁻ + NO", "eV": {"ωB97M-V": 0.07, "PBE0-D3(BJ)": 0.14, "r²SCAN-D4": 0.34, "B2GP-PLYP-D3(BJ)": -0.09, "CCSD(T)": -0.05}, "agreement": "They disagree on its sign, and span 0.43 eV (614% of ωB97M-V's).", "of_which_eV": {"zero-point": -0.09, "spin–orbit": 0.05}, "dissociation_energy_of_Ir(CO)2(NO)⁻_into_these_in_ωB97M-V_eV": 2.2}, {"dissociative attachment": "e⁻ + Ir(CO)2(NO) → Ir(CO)2 + NO⁻", "eV": {"ωB97M-V": 1.58, "PBE0-D3(BJ)": 1.98, "r²SCAN-D4": 2.3, "B2GP-PLYP-D3(BJ)": 2.22, "CCSD(T)": 2.1}, "agreement": "They agree on its sign, and span 0.72 eV (46% of ωB97M-V's).", "of_which_eV": {"zero-point": -0.12, "spin–orbit": -0.23}, "dissociation_energy_of_Ir(CO)2(NO)⁻_into_these_in_ωB97M-V_eV": 3.71}, {"ion pair": "e⁻ + Ir(CO)2(NO) → Ir(CO)2⁻ + NO⁺ + e⁻", "eV": {"ωB97M-V": 9.42, "PBE0-D3(BJ)": 9.71, "r²SCAN-D4": 9.92, "B2GP-PLYP-D3(BJ)": 9.25, "CCSD(T)": 9.16}, "agreement": "They agree on its sign, and span 0.76 eV (8% of ωB97M-V's).", "of_which_eV": {"zero-point": -0.06, "spin–orbit": 0.06}}]}], "notes": ["In ωB97M-V the lowest dissociative ionisation here is e⁻ + Ir(CO)2(NO) → Ir(CO)(NO)⁺ + CO + 2 e⁻, at 10.00 eV. Another is lower in B2GP-PLYP-D3(BJ).", "In ωB97M-V the lowest dissociative attachment here is e⁻ + Ir(CO)2(NO) → Ir(CO)2⁻ + NO, at 0.07 eV. Another is lower in r²SCAN-D4."]}, "structures": [{"species": "Ir(CO)2(NO)", "spin": "singlet", "in_ωB97X-D3(BJ)": {"parts": [{"part": "Ir", "count": 1, "Hirshfeld_charge_e": 0.01}, {"part": "CO", "count": 2, "distances_Å": {"Ir–C": 1.921}, "Hirshfeld_charge_e": 0.02}, {"part": "NO", "count": 1, "distances_Å": {"Ir–N": 1.779}, "Hirshfeld_charge_e": -0.04}], "angles_degrees": {"C–Ir–C": [98], "C–Ir–N": [131]}, "zero_point_energy_eV": 0.651, "harmonic_wavenumbers_cm⁻¹": "33 46 81 309 345 346 433 456 462 529 580 644 1917 2128 2189", "atoms_Å": "Ir 0.000 0.000 0.000; C 0.906 1.083 1.303; O 1.433 1.780 2.029; C 0.059 -1.665 0.957; O 0.058 -2.680 1.468; N -0.682 0.410 -1.591; O -1.125 0.675 -2.623"}}, {"species": "Ir(CO)2(NO)⁺", "spin": "doublet", "⟨S²⟩_in_ωB97M-V": 0.77, "starts_relaxed": {"by the learned potential": 18, "by DFT": 7}, "in_ωB97X-D3(BJ)": {"parts": [{"part": "Ir", "count": 1, "Hirshfeld_charge_e": 0.31, "Hirshfeld_spin": 0.16}, {"part": "CO", "count": 1, "distances_Å": {"Ir–C": 1.972}, "Hirshfeld_charge_e": 0.24, "Hirshfeld_spin": 0.05}, {"part": "CO", "count": 1, "distances_Å": {"Ir–C": 1.842}, "Hirshfeld_charge_e": 0.19, "Hirshfeld_spin": 0.01}, {"part": "NO", "count": 1, "distances_Å": {"Ir–N": 1.905}, "Hirshfeld_charge_e": 0.26, "Hirshfeld_spin": 0.78}], "angles_degrees": {"C–Ir–C": [90], "C–Ir–N": [98, 171]}, "zero_point_energy_eV": 0.653, "harmonic_wavenumbers_cm⁻¹": "46 76 101 271 298 317 388 433 434 495 522 578 2039 2240 2300", "atoms_Å": "Ir 0.000 0.000 0.000; C 0.953 0.568 1.630; O 1.495 0.868 2.563; C -0.088 -1.725 0.642; O -0.157 -2.788 1.008; N -0.892 -0.275 -1.661; O -1.429 -0.848 -2.473"}}, {"species": "Ir(CO)2(NO)⁻", "spin": "doublet", "⟨S²⟩_in_ωB97M-V": 0.81, "starts_relaxed": {"by the learned potential": 18, "by DFT": 8}, "in_ωB97X-D3(BJ)": {"parts": [{"part": "Ir", "count": 1, "Hirshfeld_charge_e": -0.16, "Hirshfeld_spin": -0.08}, {"part": "CO", "count": 2, "distances_Å": {"Ir–C": 1.866}, "Hirshfeld_charge_e": -0.22, "Hirshfeld_spin": 0.13}, {"part": "NO", "count": 1, "distances_Å": {"Ir–N": 1.818}, "Hirshfeld_charge_e": -0.39, "Hirshfeld_spin": 0.82}], "angles_degrees": {"C–Ir–C": [94], "C–Ir–N": [133]}, "zero_point_energy_eV": 0.63, "harmonic_wavenumbers_cm⁻¹": "59 67 85 288 364 366 473 523 529 542 565 606 1685 1968 2043", "atoms_Å": "Ir 0.000 0.000 0.000; C 1.357 -0.637 -1.112; O 2.200 -1.030 -1.806; C -0.144 1.632 -0.895; O -0.231 2.644 -1.455; N -0.866 -0.712 1.431; O -1.438 -1.184 2.376"}}], "notes_on_the_results": {"doubts": ["ωB97M-V is 0.51 eV from CCSD(T) for e⁻ + Ir(CO)2(NO) → Ir(CO)2 + NO⁻ (and over 0.35 eV for 3 more thresholds), so the main value is unsure.", "CCSD(T) is unsure, since its triples move it by 0.66 eV for e⁻ + Ir(CO)2(NO) → Ir(CO)2⁺ + NO + 2 e⁻ (and over 0.6 eV for 3 more thresholds).", "In the reference determinant of B2GP-PLYP-D3(BJ), Ir(CO)2(NO)⁻ is a mixture of spins (⟨S²⟩ is 1.06, against 0.75 for a pure doublet), which makes B2GP-PLYP-D3(BJ) less sure.", "In the reference determinant of CCSD(T), Ir(CO)(NO)⁺ is a mixture of spins (⟨S²⟩ is 0.98, against 0.75 for a pure doublet), which makes CCSD(T) and B2GP-PLYP-D3(BJ) less sure.", "In ωB97M-V, Ir(CO)(NO)⁻ is a mixture of spins (⟨S²⟩ is 0.90, against 0.75 for a pure doublet), and no energy is corrected for that.", "The triplet of Ir(CO)2⁺ lies too close to its singlet to be sure of its spin.", "In the reference determinant of B2GP-PLYP-D3(BJ), Ir(CO)2(NO)⁺ at the neutral's structure is a mixture of spins (⟨S²⟩ is 0.92, against 0.75 for a pure doublet), which makes B2GP-PLYP-D3(BJ) less sure.", "In the reference determinant of B2GP-PLYP-D3(BJ), Ir(CO)2(NO)⁻ at the neutral's structure is a mixture of spins (⟨S²⟩ is 0.98, against 0.75 for a pure doublet), which makes B2GP-PLYP-D3(BJ) less sure."]}, "run_times": ["ωB97X-D3(BJ) relaxations of a neutral species, with its vibrations, and its single points in four functionals and with spin–orbit coupling, and its ions at that structure, its Hartree–Fock orbitals and its dipole in small fields, in PySCF (7 atoms): 669 s on 8 vCPUs (AMD EPYC).", "CCSD(T) in a quadruple-zeta basis, in PySCF, 6 runs (7 atoms): 409 to 2,465 s each on 32 vCPUs (AMD EPYC).", "search over the ions' shapes, conformers and spins, with the learned potential OrbMol-v2, 3 runs (5 to 7 atoms): 26 to 35 s each on 4 vCPUs (AMD EPYC).", "ωB97X-D3(BJ) relaxations of a cation, with its vibrations, and its single points in four functionals and with spin–orbit coupling, in PySCF (7 atoms): 1,036 s on 8 vCPUs (AMD EPYC).", "ωB97X-D3(BJ) relaxations of an anion, with its vibrations, and its single points in four functionals and with spin–orbit coupling, in PySCF (7 atoms): 1,244 s on 8 vCPUs (AMD EPYC).", "search over shapes, conformers and spins, with the learned potential OrbMol-v2 (5 atoms): 22 s on 4 vCPUs (AMD EPYC).", "ωB97X-D3(BJ) relaxations of a neutral species, with its vibrations, and its single points in four functionals and with spin–orbit coupling, and its ions at that structure, its Hartree–Fock orbitals and its dipole in small fields, in PySCF, 4 runs (2 to 5 atoms): 21 to 746 s each on 4 vCPUs (AMD EPYC).", "CCSD(T) in a quadruple-zeta basis, in PySCF, 12 runs (5 atoms): 144 to 1,974 s each on 16 vCPUs (AMD EPYC).", "ωB97X-D3(BJ) relaxations of a cation, with its vibrations, and its single points in four functionals and with spin–orbit coupling, in PySCF, 4 runs (2 to 5 atoms): 20 to 1,457 s each on 4 vCPUs (AMD EPYC).", "ωB97X-D3(BJ) relaxations of an anion, with its vibrations, and its single points in four functionals and with spin–orbit coupling, in PySCF, 3 runs (2 to 5 atoms): 55 to 1,462 s each on 4 vCPUs (AMD EPYC).", "CCSD(T) in a quadruple-zeta basis, in PySCF, 5 runs (2 atoms): 7 to 22 s each on 4 vCPUs (AMD EPYC).", "ωB97X-D3(BJ) relaxations of an anion, in PySCF (2 atoms): 14 s on 4 vCPUs (AMD EPYC)."]}